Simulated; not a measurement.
{"formula": "TmCo4B4", "space_group": "P4_2/nmc", "property": "magnetic moments under pressure", "method": {"name": "r²SCAN, from cells of slightly less and more volume with the shape and atoms relaxed, at 0 K", "program": "our DFT code", "known_error": "In our tests of r²SCAN on three strongly magnetic metals, the net moment's fall with pressure was within 12% of the measured one in two of them, but three times too small in YFe₂, and in 29 crystals whose d ln m/d ln V was 1 or more, another meta-GGA found no magnetic order in half, and typically differed by a factor of two in the rest; none of those tests used our PAW files with 4f in the core."}, "notes": ["The remaining notes are on the crystal's structure and ground state.", "Tm is calculated as trivalent, with its 4f electrons held in the core, so their moment and levels are left out. Its PAW file is pslibrary's, regenerated with an added f projector that was set by agreement with VASP.", "r²SCAN can give a metal moments that are too large, or that the real one lacks, and can choose the wrong order."], "caution": "The crystal's structure or ground state is in some doubt; see the notes after the results.", "structure": {"origin_choice": 2, "cell": {"a": 4.969, "c": 6.879}, "sites": [["Tm", "2a", 0.75, 0.25, 0.75], ["Co", "8g", 0.25, 0.5042, 0.6148], ["B", "8g", 0.25, 0.0741, 0.9097]], "relaxed_in": "r²SCAN", "starting_structure": "a calculated one from the Materials Project"}, "values": {"log_moment_slope_with_log_volume": 2.56, "hydrostatic_bulk_modulus_GPa": 241}, "ground_state": {"method": "r²SCAN", "program": "our DFT code", "energy_above_hull_meV_per_atom": 0, "magnetic_order_without_4f_moments": "antiferromagnetic", "kind_of_order_is_decided_in_this_method": false}, "notes_on_the_results": {"notes": ["With 2% less and more volume (steps of 0.02 in ln V), and the shape and atoms relaxed, in the same magnetic order, the pressure changes by +5.02 and −4.61 GPa, which is a bulk modulus of 241 GPa. Each 1% of volume changes a by 0.34% and c by 0.33%.", "The integral of the spin density's size, which is 0.32 μB per atom, changes by −5.10% when squeezed and by +5.13% when stretched, so d ln m/d ln V is 2.56.", "The remaining notes are on the crystal's structure and ground state.", "The magnetic order is undecided, since the lowest states are too close to rank with confidence.", "In its magnetic order, a distortion shifts atoms by up to 0.01 Å, which is averaged out in the structure that is given."]}, "run_times": {"this_property": ["Our DFT code, r²SCAN relaxation in a fixed cell, 5 runs (36 atoms, 245 k-points, spin-polarised): from 44 s (2 steps) to 1.9 min (3 steps) on 16 vCPUs (AMD EPYC), summing to 6.3 min."]}}